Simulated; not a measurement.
{"formula": "Y2IrAu", "space_group": "P4/mmm", "property": "plasma frequency and Fermi velocity", "method": {"name": "r²SCAN", "program": "The DFT code and BoltzTraP2 26.3.1", "known_error": "In our tests on 28 metals, its plasma frequencies missed the measured ones by 13% in the median and were mostly too high, most of all in the magnets Fe and FeSn, at 1.7 and 2.6 times the measured."}, "notes": ["BoltzTraP2 interpolated the bands from 525 irreducible k-points. The sums over the Fermi surface are at 300 K, without spin–orbit coupling. The plasma frequency is Drude's, unscreened. All electrons are taken to have one mean free path λ, which isn't calculated. Correlations that make electrons heavier are left out."], "caution": "The crystal's structure or ground state is in some doubt; see the notes after the results.", "structure": {"cell": {"a": 3.472, "c": 7.135}, "sites": [["Y", "2g", 0, 0, 0.2347], ["Ir", "1c", 0.5, 0.5, 0], ["Au", "1d", 0.5, 0.5, 0.5]], "relaxed_in": "r²SCAN", "starting_structure": "a calculated one from the Alexandria database"}, "values": {"plasma_frequency_eV": 6.16, "rms_fermi_velocity_1e5_m_per_s": 7.85, "resistivity_times_mean_free_path_1e-16_ohm_m2": 10.4, "lowest_plasma_frequency_eV": 6.08, "highest_plasma_frequency_eV": 6.21, "resistivity_times_mean_free_path_along_best_axis_1e-16_ohm_m2": 10.1, "resistivity_times_mean_free_path_along_worst_axis_1e-16_ohm_m2": 11.1}, "ground_state": {"method": "r²SCAN", "program": "dft", "energy_above_hull_meV_per_atom": 13, "magnetic_order": "none"}, "notes_on_the_results": {"notes": ["The plasma frequency is 6.21 eV in the ab plane and 6.08 along c, with a root mean square of 6.16. On their own k-mesh, these sums have 0.51 states per eV and atom at the Fermi level.", "The resistivity times λ is 10.1 × 10⁻¹⁶ Ω m² in the ab plane and 11.1 along c, with a harmonic mean of 10.4.", "The remaining notes are on the crystal's structure and ground state.", "Learned potentials relaxed some other structures of this formula and put them higher, and DFT didn't calculate them, so one may still be lower."]}, "run_times": {"this_property": ["r²SCAN single point with band energies, 5 runs (4 atoms, 512 k-points): from 12 s (bands at 105 k-points) to 13 s (bands at 320 k-points) on 4 vCPUs (Intel Xeon), summing to 63 s.", "BoltzTraP2, band interpolation and Boltzmann transport, 3 runs (4 atoms, 4 bands): from 11 s (105 irreducible k-points) to 16 s (525 irreducible k-points) on 4 vCPUs (AMD EPYC), summing to 38 s.", "Together these used 6.7 vCPU-minutes."]}}